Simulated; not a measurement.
{"formula": "VCl3·6H2O", "space_group": "P2_1/c", "property": "band gap", "method": {"name": "HSE06, without phonons or spin–orbit coupling", "program": "dft", "known_error": "In our tests on seven magnetic oxides of Ti or V, HSE06's gap was 0.9 to 2.2 eV wider than the measured one."}, "notes": ["The least direct gap is taken within one spin.", "Excitations within a partly filled d shell can absorb light far below this gap.", "Coordinates of k are in the reciprocal axes of the conventional cell.", "The remaining notes are on the crystal's structure and ground state.", "r²SCAN+U+rVV10 can choose the wrong magnetic order, or give one to a crystal that really has none."], "caution": "The crystal's structure or ground state is in some doubt; see the notes after the results.", "values": {"band_gap_eV": 3.42, "gap_type": "indirect, but nearly direct", "valence_top_at": "zone-boundary point k = (0.5, 0, 0)", "conduction_bottom_at": "Γ", "least_direct_gap_eV": 3.45, "least_direct_gap_at": "zone-boundary point k = (0.5, 0, 0)", "sizes_of_the_largest_moments_within_atomic_spheres_μB": {"V": 1.55}}, "structure": {"cell": {"a": 6.44, "b": 6.236, "c": 11.555, "beta": 97.56}, "sites": [["V", "2a", 0, 0, 0], ["O", "4e", 0.0869, 0.2266, 0.4299], ["O", "4e", 0.1782, 0.6626, 0.4012], ["O", "4e", 0.2055, 0.4995, 0.1972], ["H", "4e", 0.0112, 0.6291, 0.1185], ["H", "4e", 0.1989, 0.6018, 0.3233], ["H", "4e", 0.208, 0.1579, 0.6944], ["H", "4e", 0.2242, 0.1579, 0.4505], ["H", "4e", 0.3052, 0.7388, 0.4343], ["H", "4e", 0.3307, 0.5416, 0.1638], ["Cl", "2d", 0.5, 0, 0.5], ["Cl", "4e", 0.2835, 0.014, 0.1555]], "relaxed_in": "r²SCAN+U+rVV10 (U = 1 eV on V)", "starting_structure": "a calculated one from the Materials Project"}, "ground_state": {"method": "r²SCAN+U+rVV10", "program": "dft", "energy_above_hull_meV_per_atom": 0, "band_gap_eV": 1.84, "magnetic_order": "ferromagnetic", "kind_of_order_is_decided_in_this_method": false}, "notes_on_the_results": {"notes": ["Both edges belong to the majority spin.", "The remaining notes are on the crystal's structure and ground state.", "The magnetic order is undecided, since the lowest states are too close to rank with confidence.", "The gap depends on the order: in r²SCAN+U+rVV10 and on the same k-points, another state, with opposed spins and no net moment, has a gap that is 0.07 eV wider."]}, "run_times": {"this_property": ["HSE06 single point with band energies (44 atoms, 18 k-points, bands at 6 k-points, spin-polarised): 54 s on 16 vCPUs (AMD EPYC)."]}}